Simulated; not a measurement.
{"formula": "Sr8CoMn2N8", "space_group": "C2/m", "property": "electric field gradients and quadrupole couplings", "method": {"name": "r²SCAN", "program": "dft", "known_error": "In our tests on 74 crystals, none a known magnet or with a U, 83 quadrupole couplings lay typically 10% from the measured ones, but small ones can be far off, and in four salts with nearly degenerate d orbitals Fe's Mössbauer splittings were mostly 1.6 to 3 times too large."}, "notes": ["The gradients are for atoms at rest. Vzz is the tensor's principal value of largest size. A coupling is the size of eQVzz/h, for the isotope's tabulated quadrupole moment Q (Stone, IAEA, INDC(NDS)-0833, 2021). A site's number counts its element's sites in the structure's order.", "The gradients are those of the magnetic state, whose order, uneven filling of the orbitals or slight distortion can give a site a gradient or an asymmetry that the structure's symmetry forbids. Where it makes a site's atoms differ, the largest is given. An NQR line leaves out the hyperfine field of that order, which would split it.", "The remaining notes are on the crystal's structure and ground state.", "r²SCAN can give a metal moments that are too large, or that the real one lacks, and can choose the wrong order."], "caution": "Some of these results are doubtful; see the notes after them.", "structure": {"cell": {"a": 18.62, "b": 5.307, "c": 7.473, "beta": 105.44}, "sites": [["Sr", "4i", 0.0969, 0, 0.4656], ["Sr", "4i", 0.1649, 0, 0.97], ["Sr", "4i", 0.2993, 0, 0.6925], ["Sr", "4i", 0.4735, 0, 0.2408], ["Co", "2a", 0, 0, 0], ["Mn", "4i", 0.3128, 0, 0.2918], ["N", "4i", 0.0238, 0, 0.7842], ["N", "4i", 0.2246, 0, 0.3297], ["N", "4i", 0.3238, 0, 0.0724], ["N", "4i", 0.3925, 0, 0.4854]], "relaxed_in": "r²SCAN", "starting_structure": "a guess, made by putting other elements into another crystal's structure, and relaxing or resizing it with learned potentials"}, "values": {"sites": {"Sr1": {"Vzz_1e21_V_per_m2": -6.75, "asymmetry": 0.93, "isotope": "87Sr", "quadrupole_coupling_size_MHz": 49.8, "highest_NQR_line_MHz": 7.68}, "Sr2": {"Vzz_1e21_V_per_m2": 9.35, "asymmetry": 0.79, "isotope": "87Sr", "quadrupole_coupling_size_MHz": 68.9, "highest_NQR_line_MHz": 10.9}, "Sr3": {"Vzz_1e21_V_per_m2": 9.15, "asymmetry": 0.29, "isotope": "87Sr", "quadrupole_coupling_size_MHz": 67.5, "highest_NQR_line_MHz": 11.2}, "Sr4": {"Vzz_1e21_V_per_m2": -8.67, "asymmetry": 0.82, "isotope": "87Sr", "quadrupole_coupling_size_MHz": 64.0, "highest_NQR_line_MHz": 10.1}, "Co": {"Vzz_1e21_V_per_m2": -2.88, "asymmetry": 0.12, "Vzz_axis": "at 12° to its shortest bond (to N)", "isotope": "59Co", "quadrupole_coupling_size_MHz": 29.2, "highest_NQR_line_MHz": 6.25}, "Mn": {"Vzz_1e21_V_per_m2": -2.12, "asymmetry": 0.07, "isotope": "55Mn", "quadrupole_coupling_size_MHz": 16.9, "highest_NQR_line_MHz": 5.08}, "N1": {"Vzz_1e21_V_per_m2": -1.12, "asymmetry": 0.19, "isotope": "14N", "quadrupole_coupling_size_MHz": 0.556, "highest_NQR_line_MHz": 0.443}, "N2": {"Vzz_1e21_V_per_m2": 1.21, "asymmetry": 0.29, "isotope": "14N", "quadrupole_coupling_size_MHz": 0.598, "highest_NQR_line_MHz": 0.493}, "N3": {"Vzz_1e21_V_per_m2": 1.77, "asymmetry": 0.98, "isotope": "14N", "quadrupole_coupling_size_MHz": 0.877, "highest_NQR_line_MHz": 0.872}, "N4": {"Vzz_1e21_V_per_m2": 0.3, "asymmetry": 0.09, "isotope": "14N", "quadrupole_coupling_size_MHz": 0.146, "highest_NQR_line_MHz": 0.113}}}, "ground_state": {"method": "r²SCAN", "program": "dft", "energy_above_hull_meV_per_atom": 0, "magnetic_order": "ferrimagnetic", "kind_of_order_is_decided_in_this_method": false}, "notes_on_the_results": {"notes": ["By Löwdin's projections, Co's d orbitals hold 7.58 electrons, and dxy + dx²−y² − (dxz + dyz)/2 − dz² is +0.83, with z along the axis of Vzz. These counts move charge from anions to cations, so they compare only between sites with like neighbours, and to about 0.03 electron. A positive imbalance makes Vzz more positive, but uneven p orbitals, which aren't counted, often outweigh it.", "At Sr1, Sr2, Sr3, Sr4, Mn, N1, N2, N3 and N4, a coarser mesh of k-points may change the gradient by up to a quarter, or by 0.04 × 10²¹ V/m² where it is small.", "Where the asymmetry is near 1, Vzz's sign and axis say little.", "The remaining notes are on the crystal's structure and ground state.", "The magnetic order is undecided, since the lowest states are too close to rank with confidence.", "Without a U, r²SCAN may turn an insulating nitride with moments into a metal: in our tests HSE06 opened a gap of over 0.3 eV in 12 of 40 such metals."]}, "run_times": {"this_property": ["r²SCAN single point with electric field gradients, 2 runs (19 atoms, spin-polarised): 69 s (240 k-points) and 1.7 min (576 k-points) on 16 vCPUs (AMD EPYC).", "r²SCAN single point (19 atoms, 288 k-points, spin-polarised): 1.8 min on 16 vCPUs (AMD EPYC).", "Together these used 74 vCPU-minutes."]}}